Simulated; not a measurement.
{"formula": "BaYAuSi3", "space_group": "Fmmm", "property": "plasma frequency and Fermi velocity", "method": {"name": "r²SCAN", "program": "The DFT code and BoltzTraP2 26.3.1", "known_error": "In our tests on 28 metals, its plasma frequencies missed the measured ones by 13% in the median and were mostly too high, most of all in the magnets Fe and FeSn, at 1.7 and 2.6 times the measured."}, "notes": ["BoltzTraP2 interpolated the bands from 320 irreducible k-points. The sums over the Fermi surface are at 300 K, without spin–orbit coupling. The plasma frequency is Drude's, unscreened. All electrons are taken to have one mean free path λ, which isn't calculated. Correlations that make electrons heavier are left out."], "structure": {"cell": {"a": 8.334, "b": 9.003, "c": 14.664}, "sites": [["Ba", "8f", 0.25, 0.25, 0.25], ["Y", "8h", 0, 0.2363, 0], ["Au", "8i", 0, 0, 0.3413], ["Si", "8i", 0, 0, 0.1579], ["Si", "16n", 0.2456, 0, 0.0784]], "relaxed_in": "r²SCAN", "starting_structure": "a calculated one from the Open Quantum Materials Database"}, "values": {"plasma_frequency_eV": 2.76, "rms_fermi_velocity_1e5_m_per_s": 3.68, "resistivity_times_mean_free_path_1e-16_ohm_m2": 26.4, "lowest_plasma_frequency_eV": 2.15, "highest_plasma_frequency_eV": 3.41, "resistivity_times_mean_free_path_along_best_axis_1e-16_ohm_m2": 17.8, "resistivity_times_mean_free_path_along_worst_axis_1e-16_ohm_m2": 41.3}, "ground_state": {"method": "r²SCAN", "program": "dft", "energy_above_hull_meV_per_atom": 91, "magnetic_order": "none"}, "notes_on_the_results": {"notes": ["The plasma frequency is 3.41 eV along a, 2.58 along c and 2.15 along b, with a root mean square of 2.76. On their own k-mesh, these sums have 0.49 states per eV and atom at the Fermi level.", "The resistivity times λ is 17.8 × 10⁻¹⁶ Ω m² along a, 30.0 along c and 41.3 along b, with a harmonic mean of 26.4."]}, "run_times": {"this_property": ["r²SCAN single point with band energies, 5 runs (12 atoms, 189 k-points): from 13 s (bands at 62 k-points) to 51 s (bands at 320 k-points) on 16 vCPUs, summing to 2.3 min.", "BoltzTraP2, band interpolation and Boltzmann transport, 3 runs (12 atoms, 4 bands): from 3 s (62 irreducible k-points) to 3 s (320 irreducible k-points) on 4 vCPUs (AMD EPYC), summing to 9 s.", "Together these used 37 vCPU-minutes."]}}